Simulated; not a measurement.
{"formula": "MnIrS3", "space_group": "R-3", "property": "phonon spectrum", "method": {"name": "harmonic phonons by finite displacements in r²SCAN", "program": "The DFT code for the forces and phonopy 4.13 for the interpolation, with our own scripts for the force constants and sums", "known_error": "In our tests on crystals that r²SCAN makes magnetic metals, the highest optical frequency at Γ, without any longitudinal shift, was typically 4% from the measured one and at worst 19% (12 crystals), but it gave a stable ferromagnet (hcp Co) a large imaginary mode in two programs."}, "notes": ["The force constants are from frozen waves at 4 distinct wavevectors, on a superlattice that is at least 12 Å across.", "The electrons are smeared by 0.15 eV, which weakens any anomaly that comes from the Fermi surface.", "The sums over the modes are given whether or not the crystal survives to each temperature, and leave out anharmonicity, thermal expansion, the electrons' part and the spins' part.", "The k-points can move a metal's low modes far: in our tests a denser mesh raised one by half in one metal, and made a large imaginary one real in another.", "An instability that the Fermi surface causes between the calculated wavevectors could be missed, as could a weak one to a uniform strain.", "The Debye temperature is that of a Debye spectrum with the same mean frequency, and can lie far from the usual one, which rests on the sound waves.", "The dispersion's lines are in the reciprocal axes of the conventional cell, and run from Γ up to the wave that doubles the primitive cell. A point with * is interpolated, which is least sure for the lowest branches, and can make a real mode imaginary.", "Wavevectors q are in the reciprocal axes of the conventional cell.", "The values leave out spin–orbit coupling.", "The remaining notes are on the crystal's structure and ground state.", "Without a U, r²SCAN can turn an insulating sulfide or selenide with moments into a metal, as r²SCAN did GaV₄S₈ in our tests, though most such metals had no gap in HSE06 either.", "r²SCAN can give a metal moments that are too large, or that the real one lacks, and can choose the wrong order."], "caution": "The crystal's structure or ground state is in some doubt; see the notes after the results.", "structure": {"cell": {"a": 6.134, "c": 16.032}, "sites": [["Mn", "6c", 0, 0, 0.1453], ["Ir", "6c", 0, 0, 0.3436], ["S", "18f", 0.0152, 0.3135, 0.2523]], "relaxed_in": "r²SCAN", "starting_structure": "a calculated one from the Alexandria database"}, "values": {"has_imaginary_modes": false, "highest_frequency_cm-1": 391, "optical_frequencies_at_gamma_cm-1": [117, 122, 149, 149, 151, 151, 168, 175, 175, 216, 216, 216, 256, 256, 270, 283, 310, 310, 311, 311, 329, 339, 339, 358, 358, 367, 383], "frequencies_at_zone_boundary_cm-1": {"q = (0, 0, 3/2)": [58, 58, 84, 106, 107, 120, 120, 161, 161, 166, 173, 173, 229, 229, 235, 235, 238, 253, 306, 306, 308, 313, 313, 319, 338, 338, 363, 363, 376, 376], "q = (0, 1/2, 1)": [68, 80, 92, 103, 114, 120, 122, 129, 152, 153, 172, 195, 221, 233, 235, 240, 250, 258, 302, 309, 319, 319, 321, 329, 332, 337, 353, 355, 370, 376], "q = (1/2, 0, 1/2)": [70, 75, 81, 107, 112, 115, 129, 144, 146, 153, 180, 182, 217, 218, 245, 245, 254, 259, 291, 291, 307, 310, 320, 326, 340, 340, 346, 356, 386, 390]}, "dispersion_cm-1": {"(ζ, 0, 0)": {"ζ = 0": [0, 0, 0, 117, 122, 149, 149, 151, 151, 169, 175, 175, 216, 216, 216, 256, 256, 270, 283, 310, 310, 311, 311, 329, 339, 339, 358, 358, 367, 383], "ζ = 3/4*": [57, 63, 83, 103, 112, 124, 138, 141, 151, 160, 173, 186, 219, 226, 238, 243, 248, 257, 298, 304, 311, 313, 322, 324, 329, 343, 350, 358, 379, 383], "ζ = 3/2": [68, 80, 92, 103, 114, 120, 122, 129, 152, 153, 172, 195, 221, 233, 235, 240, 250, 258, 302, 309, 319, 319, 321, 329, 332, 337, 353, 355, 370, 376]}, "(ζ, ζ, 0)": {"ζ = 0": [0, 0, 0, 117, 122, 149, 149, 151, 151, 169, 175, 175, 216, 216, 216, 256, 256, 270, 283, 310, 310, 311, 311, 329, 339, 339, 358, 358, 367, 383], "ζ = 1/3*": [76, 83, 90, 100, 106, 116, 128, 131, 152, 163, 169, 188, 218, 226, 238, 246, 249, 262, 295, 303, 313, 317, 320, 326, 329, 342, 347, 359, 373, 390], "ζ = 1/2": [68, 80, 92, 103, 114, 120, 122, 129, 152, 153, 172, 195, 221, 233, 235, 240, 250, 258, 302, 309, 319, 319, 321, 329, 332, 337, 353, 355, 370, 376]}, "(0, 0, ζ)": {"ζ = 0": [0, 0, 0, 117, 122, 149, 149, 151, 151, 169, 175, 175, 216, 216, 216, 256, 256, 270, 283, 310, 310, 311, 311, 329, 339, 339, 358, 358, 367, 383], "ζ = 3/4*": [36, 36, 59, 111, 114, 135, 135, 156, 156, 169, 176, 176, 220, 220, 225, 248, 248, 263, 295, 305, 305, 318, 318, 324, 332, 332, 363, 363, 372, 380], "ζ = 3/2": [58, 58, 84, 106, 107, 120, 120, 161, 161, 166, 173, 173, 229, 229, 235, 235, 238, 253, 306, 306, 308, 313, 313, 319, 338, 338, 363, 363, 376, 376]}}, "density_of_states": {"bin_width_cm-1": 20, "percent_of_modes": [0, 1, 2, 5, 3, 8, 7, 7, 5, 3, 3, 7, 9, 2, 3, 12, 10, 7, 4, 4]}, "mean_frequency_cm-1": 231, "mean_frequency_by_element_cm-1": {"Mn": 168, "Ir": 136, "S": 284}, "debye_temperature_of_the_mean_frequency_K": 444, "widest_gap_cm-1": 16, "branch_groups": [{"branches": 12, "range_cm-1": [0, 195], "kinetic_energy_percent": {"Ir": 42, "Mn": 41, "S": 17}}, {"branches": 6, "range_cm-1": [211, 270], "kinetic_energy_percent": {"S": 84, "Mn": 10}}, {"branches": 12, "range_cm-1": [283, 391], "kinetic_energy_percent": {"S": 91}}], "zero_point_energy_meV_per_atom": 43.0, "vibrational_free_energy_meV_per_atom": {"50 K": 43, "100 K": 40, "200 K": 27, "298 K": 4, "600 K": -108, "1000 K": -315}, "vibrational_entropy_J_per_K_mol_atoms": {"50 K": 2.1, "100 K": 7.4, "200 K": 18.3, "298 K": 26.7, "600 K": 43.1, "1000 K": 55.6}, "isochoric_heat_capacity_J_per_K_mol_atoms": {"50 K": 4.4, "100 K": 11.6, "200 K": 19.5, "298 K": 22.2, "600 K": 24.2, "1000 K": 24.7}, "isochoric_specific_heat_at_298_K_J_per_g_K": 0.323, "mean_on_site_force_constant_N_per_m": {"Mn": 104, "Ir": 272, "S": 164}, "rms_displacement_along_one_axis_at_298_K_Å": {"Mn": 0.088, "Ir": 0.069, "S": 0.08}, "rms_displacement_along_one_axis_at_0_K_Å": {"Mn": 0.046, "Ir": 0.029, "S": 0.047}, "rms_displacement_by_axis_at_298_K_Å": {"Mn": {"c": 0.095, "perpendicular to c": 0.084}, "Ir": {"c": 0.076, "perpendicular to c": 0.066}, "S": {"c": 0.083, "perpendicular to c": 0.078}}}, "ground_state": {"method": "r²SCAN", "program": "dft", "energy_above_hull_meV_per_atom": 106, "magnetic_order": "ferromagnetic"}, "notes_on_the_results": {"notes": ["The zone's boundary is listed only where a wave doubles the cell. The softest mode there has 75% of its kinetic energy on Ir and 21% on S, and moves the atoms mostly perpendicular to c. Ir moves furthest.", "The forces are those of its calculated ferromagnetic order at 0 K.", "The remaining notes are on the crystal's structure and ground state.", "The Mn ions lie on a symmetry axis and, by a rough count from the net moment, may have their d level partly filled, and no run started from a Jahn–Teller distortion that alternates from ion to ion. So r²SCAN could have missed a gap that needs such a distortion, or an order of the orbitals or charges."]}, "run_times": {"this_property": ["r²SCAN single point, 48 runs (spin-polarised): from 16 s (10 atoms, 8×8×8 k-mesh) to 3.0 min (20 atoms, 256 k-points) on 16 vCPUs, summing to 82 min.", "phonopy, phonon spectrum and thermal properties from given force constants (10 atoms): 2 s on 4 vCPUs (Intel Xeon).", "phonopy, phonon density of states from given force constants (10 atoms): 2 s on 4 vCPUs (Intel Xeon).", "phonopy, phonon dispersion from given force constants (10 atoms): 2 s on 4 vCPUs (Intel Xeon).", "Together these used 22 vCPU-hours."]}}